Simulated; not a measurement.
{"formula": "K4CdBr6", "space_group": "R-3c", "property": "electronic permittivity and Born charges", "method": {"name": "HSE06 perturbation theory, with the ions held, on the structure from r²SCAN+rVV10", "program": "dft", "known_error": "In our tests of HSE06 on 19 crystals without moments, the electronic permittivity was typically 2% from the measured one, and at worst 35% too low."}, "notes": ["The indices and the reflectance, at normal incidence, hold well below the gap and above the vibrations, and the polarisability is by Clausius and Mossotti's relation. A single permittivity is a mean over directions, and the single index and the reflectance follow from the mean electronic permittivity. The principal indices are listed lowest first, and the birefringence is their spread.", "Tensors have x along a and y in the plane of a and b, and a Born tensor is that of the atom at its site's listed position, with a row for each direction of the field. An element's sites are numbered in the structure's order.", "The structure's stability wasn't tested in HSE06.", "The remaining notes are on the crystal's structure and ground state.", "The gap of a halide in r²SCAN+rVV10 is typically 25 to 35% too narrow, by our tests."], "caution": "Some of these results are doubtful; see the notes after them.", "structure": {"cell": {"a": 12.6, "c": 15.493}, "sites": [["K", "6a", 0, 0, 0.25], ["K", "18e", 0.3823, 0, 0.25], ["Cd", "6b", 0, 0, 0], ["Br", "36f", 0.0344, 0.1955, 0.396]], "relaxed_in": "r²SCAN+rVV10", "starting_structure": "a calculated one from the Materials Cloud three-dimensional crystals database, as copied in the data set Massive Atomic Diversity"}, "values": {"electronic_permittivity": 2.84, "refractive_index": 1.68, "principal_refractive_indices": [1.68, 1.686, 1.686], "birefringence": 0.005, "reflectance_below_the_gap": 0.065, "electronic_polarisability_Å3_per_formula_unit": 32.2, "electronic_permittivity_tensor": [[2.84, 0, 0], [0, 2.84, 0], [0, 0, 2.82]], "born_charges_e": [{"site": "K1", "mean": 1.11, "tensor": [[0.93, 0, 0], [0, 0.93, 0], [0, 0, 1.45]]}, {"site": "K2", "mean": 1.22, "tensor": [[1.2, 0, 0], [0, 1.32, 0.15], [0, 0.13, 1.13]]}, {"site": "Cd", "mean": 2.36, "tensor": [[2.35, 0.03, 0], [-0.03, 2.35, 0], [0, 0, 2.38]]}, {"site": "Br", "mean": -1.19, "tensor": [[-1.04, 0.17, -0.12], [0.13, -1.31, 0.25], [-0.12, 0.24, -1.21]]}]}, "ground_state": {"method": "r²SCAN+rVV10", "program": "dft", "energy_above_hull_meV_per_atom": 0, "magnetic_order": "none"}, "notes_on_the_results": {"notes": ["Those differ slightly, which adds to the error of any difference between the runs, and can by itself fail a check.", "The field's k-mesh was a little too coarse. So HSE06's response is corrected by two thirds of the change that r²SCAN shows from that mesh to a converged one, since HSE06's electronic permittivity changed by about that share in our tests. Uncorrected, the mean electronic permittivity is 2.81."]}, "run_times": {"this_property": ["HSE06 single point (22 atoms, 4 k-points): 12 s on 16 vCPUs (AMD EPYC).", "HSE06 DFPT permittivity and Born charges with their ground state (22 atoms, 4 k-points): 5.7 min on 32 vCPUs (AMD EPYC).", "r²SCAN DFPT permittivity and Born charges with their ground state (22 atoms, 4 k-points): 2.5 min on 4 vCPUs (AMD EPYC).", "r²SCAN DFPT permittivity and Born charges with their ground state (22 atoms, 3×3×3 k-mesh, further k-points of its own for the field's response): 22 s on 16 vCPUs (AMD EPYC).", "Together these used 3.4 vCPU-hours."]}}